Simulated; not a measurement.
{"formula": "Bi2CuO4", "space_group": "P4/ncc", "property": "barrier to an ion's migration", "of": {"ion": "Cu", "charge": 2, "mechanism": "vacancy", "path": "the easiest"}, "method": {"name": "r²SCAN in a supercell, on paths from nudged elastic bands in the learned potential PET-OMat", "program": "The DFT code, with UPET 0.3.1 and ASE 3.30 for the paths", "known_error": ""}, "notes": ["The barrier is the least energy, above the lowest form of one isolated vacancy, at which the hops that were found join into an endless path. The energy to make the vacancy, its binding to other defects, and zero-point motion are left out.", "The supercell has 56 atoms and repeats every 10.3 Å, with the crystal's lattice held. The vacancy is made by removing Cu²⁺, against a uniform background charge, so no polaron goes with it.", "The potential's own figures and the size corrections come from structures that the learned potential PET-OMat relaxed and DFT didn't. The potential was trained on PBE, and has no notion of charge.", "Each energy has its own size correction, for the strain between the defect and its periodic copies, which the potential finds in a cell of 224 atoms. By a sum over point charges, the charge's interaction with its copies makes the barrier too high by about 0.5 eV divided by the static permittivity, which wasn't calculated.", "The search follows a limited number of forms and hops, and can miss a lower path.", "Fixed settings of the search for hops, unless a run says otherwise: BFGS relaxes the defect's forms to 0.015 eV/Å or for 150 steps, whichever comes first. Each hop is first relaxed halfway along, in up to 5 of the roomiest ways past the atoms in between. Only hops that may bear on a barrier, and a few more, get a band, by one of those ways. Another way gets one only if its middle lies below that band's top, so a lower way can be missed. A band starts with 5 to 9 images between its ends, and has springs of 1 eV/Å² and the improved tangent. FIRE moves it to 0.3 eV/Å or for 25 steps, and then, with its top image climbing and looser limits for the others, to 0.04 eV/Å or for 80 steps. A band that passes a resting place is split there. A top image that hasn't settled is then moved on its own, by BFGS. A hop is given up if its ends relax to other places, if over 0.12 eV/Å is left on its top image, or if an atom jumps over 2.2 Å between images. In a larger cell BFGS relaxes each form and saddle to 0.01 eV/Å or for 110 steps, with a saddle kept from moving along its unstable mode, or along its band if none is found. It counts as lost there if its fastest atom's distance to one of its 4 nearest neighbours changes by over 0.3 Å. Any band still running 120 minutes into the search is stopped, and so is any relaxation at 180 minutes.", "Fixed settings of the denser bands in PET-OMat: up to 12 hops that still have no saddle, and may decide the easiest path or the barrier that was asked for, get such bands from two starts, and keep the lower. Those have 7 to 35 images between their ends, whatever number the run has set, and springs of 5 eV/Å². FIRE moves them whole for up to 250 steps, and only then do their top images climb, by BFGS. They are given up 220 minutes into the search, and in this potential the search's other two limits on time are 180 minutes longer than usual.", "Fixed settings of DFT's correction of a hop: it takes up to 10 quasi-Newton steps, which start from the potential's force constants and move no atom over 0.2 Å. They end once the next is predicted to change the energy by under 0.02 eV, or 0.06 after the last that is allowed, and that change is added. A saddle whose first forces reach 0.15 eV/Å (rms) is also tested by a step off it, if any step is left.", "The values leave out spin–orbit coupling.", "The remaining notes are on the crystal's structure and ground state.", "r²SCAN can choose the wrong magnetic order, or give one to a crystal that really has none."], "caution": "Some of these results are doubtful; see the notes after them.", "structure": {"origin_choice": 2, "cell": {"a": 8.497, "c": 5.849}, "sites": [["Bi", "8f", 0.0815, 0.9185, 0.25], ["Cu", "4c", 0.25, 0.25, 0.0772], ["O", "16g", 0.0488, 0.1439, 0.0895]], "relaxed_in": "r²SCAN", "starting_structure": "a measured one from the Crystallography Open Database"}, "values": {"barrier_eV": 1.69, "path_crosses_the_crystal": "along c", "hops_calculated_in_DFT": [{"between": "two Cu sites", "length_Å": 2.92, "direction": "along c", "saddle_above_the_lowest_form_eV": 1.69}], "neighbours_of_the_moving_ion": {"at_the_limiting_saddle": "3 O at 1.93 to 2.14 Å", "nearest_other_atom_there": "O at 2.45 Å", "nearest_O_there_had_they_not_moved": "1.81 to 2.50 Å", "nearest_O_when_it_is_on_its_lattice_site": "4 at 1.93 Å"}, "size_correction_in_the_barrier_eV": 0.02, "by_the_learned_potential_alone": {"barrier_eV": 1.55, "energies_along_the_limiting_hop_without_size_correction_eV": [0.0, 0.02, 0.15, 0.46, 0.93, 1.37, 1.53, 1.5, 1.46, 1.48, 1.49, 1.45, 1.18, 0.73, 0.33, 0.11, 0.01, 0.0], "limiting_hop_bows_by_Å": 0.6}}, "ground_state": {"method": "r²SCAN", "program": "dft", "energy_above_hull_meV_per_atom": 0, "magnetic_order": "antiferromagnetic"}, "notes_on_the_results": {"notes": ["The supercell's net moment is 1.0 μB with the vacancy at rest, and 1.0 at the saddle, where the moving Cu has 0.6. Each was started from one pattern of spins, and other states of the spins or orbitals, which weren't searched, could shift the barrier. Hops that differ only in the spins of their two sites count as one, so another of them may be lower.", "On the potential's vacancy and saddle, r²SCAN found forces of 0.47 eV/Å (rms). Relaxing them in r²SCAN moved atoms by up to 0.09 Å. That took 4 steps for the vacancy and 6 steps for the saddle.", "Of 2 candidate hops, the potential has a finished band for each. With no correction for the cell's size, it has the limiting hop's top at 1.53 eV. The lowest hop that this calculation left to the potential is one of 6.08 Å, with its top at 2.87 eV by a path that bows 2.4 Å.", "Joining hops into one network in all three directions takes 3.34 eV, by a calculation that rests partly on structures which only the potential relaxed. The search tries no hop longer than 6.3 Å, and the 3.34 eV hop is nearly that long, so it may have missed a lower path. As the potential relaxes it, the path of the 3.34 eV hop bows 2.4 Å, so there may be other ways between its ends, which weren't followed.", "For such a defect a potential can be much farther from DFT than for a simple ion in a salt. To the potential this lattice is squeezed, with a mean pressure of 1.3 GPa, which can shift its own values. PET-OMat takes no spins as input, and learned mostly from parallel ones.", "In the supercell the potential has 1.53 eV for the saddle that limits its own easiest path, and on the same structures, with no atom moved, a second potential, MACE-MPA-0, has 1.45 eV.", "The remaining notes are on the crystal's structure and ground state.", "Without a U, the gap in r²SCAN of a compound with moments on an open d shell can be several times too narrow."]}, "run_times": {"this_property": ["The learned potential PET-OMat, relaxations and nudged elastic bands for a vacancy's hops, then single points of the smaller cell in MACE-MPA-0 (55 atoms, at least 2 paths, minima and saddles relaxed again with 223 atoms): 7.0 min on 16 vCPUs (AMD EPYC).", "The learned potential PET-OMat, finite-difference Hessian to precondition DFT's steps, 2 runs (55 atoms): 38 to 39 s each on 4 vCPUs (AMD EPYC).", "r²SCAN single point, 13 runs (55 atoms, 1 k-point, spin-polarised, charged cell): 46 s to 2.3 min each on 4 vCPUs (Intel Xeon), summing to 14 min.", "Together these used 2.9 vCPU-hours."]}}